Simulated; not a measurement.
{"formula": "C2H10N2O6P2Zn2", "space_group": "P2_1/c", "property": "band gap under pressure", "method": {"name": "r²SCAN+rVV10, from cells of slightly less and more volume with the shape and atoms relaxed, at 0 K", "program": "dft", "known_error": "In our tests of r²SCAN on nine mostly stiff crystals without moments, the gap's dE/d ln V was on average 1.0 eV from the measured one and its dE/dP 7 meV per GPa, though a soft crystal's error per GPa can be many times that."}, "notes": ["The remaining notes are on the crystal's structure and ground state.", "The gap in r²SCAN+rVV10 is typically 20 to 30% too narrow, by our tests."], "structure": {"cell": {"a": 5.862, "b": 10.889, "c": 8.49, "beta": 118.88}, "sites": [["N", "4e", 0.1849, 0.1095, 0.4292], ["H", "4e", 0.0888, 0.1873, 0.4328], ["H", "4e", 0.1505, -0.0002, 0.7054], ["H", "4e", 0.141, 0.5818, 0.9278], ["H", "4e", 0.3524, 0.1076, 0.5506], ["H", "4e", 0.3836, 0.6423, 0.463], ["Zn", "4e", 0.276, 0.1203, 0.2317], ["C", "4e", 0.0305, 0.0005, 0.4224], ["P", "4e", 0.3071, 0.6541, 0.5958], ["O", "4e", 0.0101, 0.6658, 0.4998], ["O", "4e", 0.4042, 0.5404, 0.7151], ["O", "4e", 0.433, 0.7304, 0.2047]], "relaxed_in": "r²SCAN+rVV10", "starting_structure": "a measured one from the Crystallography Open Database"}, "values": {"gap_slope_with_pressure_meV_per_GPa": 128, "gap_slope_with_log_volume_eV": -3.16, "least_direct_gap_slope_with_log_volume_eV": -2.59, "hydrostatic_bulk_modulus_GPa": 24.8}, "ground_state": {"method": "r²SCAN+rVV10", "program": "dft", "energy_above_hull_meV_per_atom": 76, "band_gap_eV": 5.78, "magnetic_order": "none"}, "notes_on_the_results": {"notes": ["With 2% less and more volume (steps of 0.02 in ln V), and the shape and atoms relaxed, the pressure changes by +0.49 and −0.50 GPa, which is a bulk modulus of 24.8 GPa. Each 1% of volume changes a by 0.34%, b by −0.06% and c by 0.91%, and the angles too.", "The r²SCAN+rVV10 gap changes by +62 meV when squeezed and by −64 meV when stretched, so dE/d ln V is −3.16 eV and dE/dP is 127.7 meV per GPa.", "The least direct gap changes by +50 meV when squeezed and by −54 meV when stretched, so its dE/d ln V is −2.59 eV and its dE/dP is 104.3 meV per GPa."]}, "run_times": {"this_property": ["r²SCAN+rVV10 relaxation in a fixed cell, 9 runs (48 atoms, 80 k-points): from 21 s (2 steps) to 63 s (7 steps) on 16 vCPUs (AMD EPYC), summing to 7.0 min.", "r²SCAN+rVV10 single point with band energies, 3 runs (48 atoms, 24 k-points, bands at 31 k-points): 11 to 14 s each on 16 vCPUs (AMD EPYC), summing to 37 s.", "Together these used 2.0 vCPU-hours."]}}